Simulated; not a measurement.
{"formula": "Cu2Au6Ge", "space_group": "C2/m", "property": "relaxed structure and formation energy", "method": {"name": "r²SCAN", "program": "dft", "known_error": "On alloys and other crystals with few anions or none in our tests, it missed measured formation enthalpies by 0.05 eV per atom and volumes by 1.5% on average. Its competing phases and elements may have used any of our builds. Put on one zero, their energies agreed within 0.13 meV per atom in nine of ten, but about one magnetic run in fifty ended in another state."}, "notes": ["A learned potential took the relaxation's first steps, and DFT finished it. No distortion of lower symmetry was looked for, except any that an order of spins or orbitals brings, so the crystal may be unstable against one.", "The values with spin–orbit coupling rest on a further run, with no atom moved. All the others leave it out.", "The hull is built from a list of measured and predicted phases of these elements, in the same method. Most of those were relaxed by a learned potential and then loosely by DFT, which in a few left the potential's cell as it was.", "In our tests the cohesive energies of 22 transition metals missed by 0.4 eV per atom on average, and a compound carries its elements' errors in proportion.", "The states at the Fermi level are averaged over about 0.1 eV.", "A label such as Au1 counts that element's sites, in the structure's order.", "The formation energy is relative to fcc Cu, fcc Au and diamond Ge.", "Our list of phases has no other structure of this formula, so none was compared."], "structure": {"cell": {"a": 11.576, "b": 4.007, "c": 6.554, "beta": 106.09}, "sites": [["Cu", "4i", 0.4375, 0, 0.6335], ["Au", "4i", 0.1009, 0, 0.6754], ["Au", "4i", 0.2153, 0, 0.337], ["Au", "4i", 0.3442, 0, 0.9911], ["Ge", "2a", 0, 0, 0]], "relaxed_in": "r²SCAN", "before_relaxation": {"source": "a calculated one from the Alexandria database", "space_group": "C2/m", "cell": {"a": 11.615, "b": 4.095, "c": 6.646, "beta": 106.55}, "sites": [["Cu", "4i", 0.4392, 0, 0.6366], ["Au", "4i", 0.1032, 0, 0.6733], ["Au", "4i", 0.2152, 0, 0.335], ["Au", "4i", 0.3447, 0, 0.9937], ["Ge", "2a", 0, 0, 0]]}}, "values": {"formation_energy_eV_per_atom": 0.035, "energy_above_hull_meV_per_atom": 66, "cohesive_energy_eV_per_atom": 3.54, "band_gap_eV": 0.0, "states_at_fermi_level_per_eV_per_atom": 0.29, "unenhanced_sommerfeld_coefficient_mJ_per_K2_per_mol_of_atoms": 0.68, "density_g_per_cm3": 15.71, "volume_Å3_per_atom": 16.23, "magnetic_order": "none", "formation_energy_with_spin_orbit_eV_per_atom": 0.031, "band_gap_with_spin_orbit_eV": 0.0, "states_at_fermi_level_with_spin_orbit_per_eV_per_atom": 0.3, "dimensions_of_bonding": 3, "is_polar": false, "nearest_neighbours_Å": {"Cu–Cu": 2.56, "Au–Ge": 2.69, "Cu–Au": 2.71}, "neighbours": {"Cu": "1 Cu at 2.56 Å, 9 Au at 2.71 to 3.00 Å and 2 Ge at 3.06 Å [cuboctahedron]", "Au1": "1 Ge at 2.70 Å, 4 Cu (2 at 2.72 and 2 at 2.79 Å) and 7 Au at 2.79 to 3.00 Å [cuboctahedron]", "Au2": "3 Cu (2 at 2.71 and 1 at 2.76 Å), 1 Ge at 2.84 Å and 8 Au (5 at 2.88, 2 at 2.94 and 1 at 3.04 Å) [cuboctahedron]", "Au3": "2 Ge at 2.69 Å, 2 Cu at 2.84 and 3.00 Å and 8 Au at 2.88 to 3.04 Å [cuboctahedron]", "Ge": "8 Au (4 at 2.69, 2 at 2.70 and 2 at 2.84 Å) and 4 Cu at 3.06 Å [cuboctahedron]"}, "lowest_mixture_of_other_formulas": [{"formula": "CuAu2", "space_group": "I4/mmm", "share_of_atoms": 0.667, "formation_energy_eV_per_atom": -0.046, "structure_is_from": "Alexandria"}, {"formula": "Au", "share_of_atoms": 0.222}, {"formula": "Ge", "share_of_atoms": 0.111}], "energy_above_that_mixture_meV_per_atom": 66}, "notes_on_the_results": {"notes": ["No lower state came from starting with parallel spins.", "Its electrons could fill whole bands, but these overlap the next by at least 1.92 eV."]}, "run_times": {"relaxation_and_ground_state": ["The learned potential PET-MAD, first guess at the structure, which DFT may not use (9 atoms): 11 s on 4 vCPUs (AMD EPYC).", "r²SCAN single point, 2 runs (9 atoms): 11 s (225 k-points, light settings) and 17 s (72 k-points, spin-polarised) on 4 vCPUs (AMD EPYC).", "r²SCAN single point, 3 runs (9 atoms): from 8 s (225 k-points, spin-polarised, light settings) to 18 s (672 k-points) on 16 vCPUs (AMD EPYC), summing to 34 s.", "r²SCAN relaxation, 2 runs (9 atoms, 6 steps): 11 s (288 k-points) and 27 s (672 k-points) on 16 vCPUs (AMD EPYC).", "r²SCAN single point with band energies (9 atoms, 288 k-points, bands at 418 k-points): 21 s on 16 vCPUs (AMD EPYC).", "r²SCAN single point with density of states (9 atoms, 128 k-points, 1,024-point k-mesh for the density of states): 12 s on 16 vCPUs (AMD EPYC).", "r²SCAN+SOC single point with density of states (9 atoms, 128 k-points, 1,024-point k-mesh for the density of states): 43 s on 16 vCPUs (AMD EPYC).", "Together these used 42 vCPU-minutes."]}}